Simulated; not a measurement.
{"formula": "FeCo4", "space_group": "C2/m", "property": "magnetic moments under pressure", "method": {"name": "r²SCAN, from cells of slightly less and more volume with the shape and atoms relaxed, at 0 K", "program": "dft", "known_error": "In our tests of r²SCAN on three strongly magnetic metals, the net moment's fall with pressure was within 12% of the measured one in two of them, but three times too small in YFe₂, and in 29 crystals whose d ln m/d ln V was 1 or more, another meta-GGA found no magnetic order in half, and typically differed by a factor of two in the rest."}, "notes": ["The remaining notes are on the crystal's structure and ground state.", "r²SCAN puts the magnetic metals Cr, Fe and Co too low in energy beside many of their compounds, so one that has been made can seem unstable, most of all where that element is among its competing phases.", "r²SCAN can give a metal moments that are too large, or that the real one lacks, and can choose the wrong order."], "structure": {"cell": {"a": 11.601, "b": 3.975, "c": 2.437, "beta": 98.12}, "sites": [["Fe", "2a", 0, 0, 0], ["Co", "4i", 0.2007, 0, 0.8078], ["Co", "4i", 0.4, 0, 0.6041]], "relaxed_in": "r²SCAN", "starting_structure": "a calculated one from the Alexandria database"}, "values": {"log_moment_slope_with_log_volume": 0.43, "hydrostatic_bulk_modulus_GPa": 202}, "ground_state": {"method": "r²SCAN", "program": "dft", "energy_above_hull_meV_per_atom": 24, "magnetic_order": "ferromagnetic"}, "notes_on_the_results": {"notes": ["With 2% less and more volume (steps of 0.02 in ln V), and the shape and atoms relaxed, in the same magnetic order, the pressure changes by +4.22 and −3.85 GPa, which is a bulk modulus of 202 GPa. Each 1% of volume changes a by 0.33%, b by 0.34% and c by 0.33%, and the angles too.", "The integral of the spin density's size, which is 2.36 μB per atom, changes by −0.89% when squeezed and by +0.84% when stretched, so d ln m/d ln V is 0.43. The net moment changes by −0.081 and +0.074 μB per formula unit."]}, "run_times": {"this_property": ["r²SCAN relaxation in a fixed cell, 7 runs (5 atoms, 1,620 k-points, spin-polarised): from 21 s (2 steps) to 60 s (3 steps) on 16 vCPUs (Intel Xeon), summing to 3.6 min."]}}